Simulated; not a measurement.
{"formula": "V5Ni4Pd", "space_group": "P4/mmm", "property": "magnetic ground state among collinear orders", "method": {"name": "r²SCAN", "program": "dft", "known_error": "On metals of V to Ni other than oxides and halides in our tests, it told rightly whether a magnet has a net moment or is an antiferromagnet in 82 of 96, made strong magnets' net moments 14% too large on average, and gave moments to 13 of 22 that have no magnetic order. Its competing phases and elements may have used any of our builds. Put on one zero, their energies agreed within 0.13 meV per atom in nine of ten, but about one magnetic run in fifty ended in another state."}, "notes": ["The moments are spins alone, and a site's is that within a sphere whose radius is about 0.4 of its atom's shortest bond.", "A label such as V1 counts that element's sites, in the structure's order.", "Plain r²SCAN's moments in the antiferromagnetic metals that we tested were about right where the measured ones are large, but 1 to 2 μB too high where those are about 2 μB or less. Plain r²SCAN also gives moments, small or large, to many metals that have no magnetic order."], "caution": "Some of these results are doubtful; see the notes after them.", "values": {"magnetic_order": "antiferromagnetic", "kind_of_order_is_decided_in_this_method": true, "net_moment_μB_per_formula_unit": 0.0, "site_moments_μB": {"V1": [0.65, -0.65], "V2": [0.67, -0.67], "V3": [0.69, -0.69]}, "list_of_orders": [{"order": "the ground state's order (spins opposed in all of the V1–V1 pairs at 2.54 Å, none of the V2–V3 pairs at 3.64 Å and none of the V3–V3 pairs at 4.09 Å)", "energy_meV_per_magnetic_atom": -8.9}, {"order": "spins opposed in all of the V1–V1 pairs at 2.54 Å, none of the V2–V3 pairs at 3.64 Å and all of the V3–V3 pairs at 4.09 Å", "energy_meV_per_magnetic_atom": -6.8}, {"order": "spins opposed in all of the V1–V1 pairs at 2.54 Å, all of the V2–V3 pairs at 3.64 Å and none of the V3–V3 pairs at 4.09 Å (0.5 μB on V)", "energy_meV_per_magnetic_atom": -4.6}, {"order": "parallel spins (no moment on V)", "energy_meV_per_magnetic_atom": 0}]}, "structure": {"cell": {"a": 2.559, "c": 18.605}, "sites": [["V", "1a", 0, 0, 0], ["V", "2g", 0, 0, 0.1953], ["V", "2g", 0, 0, 0.3902], ["Ni", "2h", 0.5, 0.5, 0.0978], ["Ni", "2h", 0.5, 0.5, 0.2937], ["Pd", "1d", 0.5, 0.5, 0.5]], "relaxed_in": "r²SCAN", "starting_structure": "a calculated one from the Alexandria database"}, "ground_state": {"method": "r²SCAN", "program": "dft", "energy_above_hull_meV_per_atom": 51}, "notes_on_the_results": {"notes": ["By their coarse meshes of k-points, the list's energies can be several meV off.", "Spins are opposed in all of the V1–V1 pairs at 2.56 Å and in all of the V2–V2 pairs at 2.56 Å. The spins form alternating (110) layers, 1.8 Å apart. DFT often gives a metal weak moments that the real one lacks, so this one's may not be real.", "This is the lowest state found from 31 collinear starts. The list's distances and energies, per V, are from rougher runs with fewer k-points, on the structure relaxed from parallel spins. With the two compared states relaxed and with the full k-points, this state lies 9.9 meV per V below the state without moments. The list leaves out further states, from −3.4 up."]}}